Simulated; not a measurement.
{"formula": "TiVRhGa", "space_group": "F-43m", "property": "magnetocrystalline anisotropy and orbital moments", "method": {"name": "r²SCAN with spin–orbit coupling, by second variation with a local stand-in for r²SCAN's exchange–correlation kernel in the spins' response", "program": "dft", "known_error": "Our tests hardly cover such a crystal, and so don't give its error."}, "notes": ["The crystal and its order are cubic, so to second order in the coupling no direction is favoured. The fourth-order constant that is left isn't calculated.", "Orbital moments are means over a site's atoms, within atomic spheres, in second variation, and positive where parallel to the atom's spin.", "The finest k-mesh has 216 points, with 45 empty bands and a smearing of 0.05 eV.", "The remaining notes are on the crystal's structure and ground state.", "r²SCAN can choose the wrong magnetic order, or give one to a crystal that really has none."], "caution": "Some of these results are doubtful; see the notes after them.", "structure": {"cell": {"a": 6.132}, "sites": [["Ti", "4a", 0, 0, 0], ["V", "4c", 0.25, 0.25, 0.25], ["Rh", "4d", 0.75, 0.75, 0.75], ["Ga", "4b", 0.5, 0.5, 0.5]], "relaxed_in": "r²SCAN", "starting_structure": "a calculated one from the Alexandria database"}, "values": {"anisotropy_constant_MJ_per_m3": null, "spin_magnetisation_T": 0.61, "orbital_moments_μB": {"spins along a": {"Ti": 0.004, "V": -0.004, "Rh": -0.002}}}, "ground_state": {"method": "r²SCAN", "program": "dft", "energy_above_hull_meV_per_atom": 0, "magnetic_order": "ferromagnetic"}, "notes_on_the_results": {"notes": ["These values may be far off, even in sign, since it is an insulator whose Ti has 0 of one spin's d orbitals, and none of the other's, over 80% full.", "Spin–orbit coupling is added to the collinear state by second variation. In r²SCAN the spin moments within atomic spheres are Ti 0.26, V 2.26, Rh 0.07, Ga −0.03 μB. Without spin–orbit coupling, and on a rough k-mesh, the gap is about 0.2 eV.", "The remaining notes are on the crystal's structure and ground state.", "Calculated moments can open a gap as narrow as this crystal's in one that is really a metal, as r²SCAN's do in TaSe₂, though a real gap may also be wider."]}, "run_times": {"this_property": ["r²SCAN single point with force-theorem magnetic anisotropy (4 atoms, 6×6×6 k-mesh, spin-polarised): 13 s on 4 vCPUs (AMD EPYC)."]}}